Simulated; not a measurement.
{"formula": "Y4Rh7Sn6", "space_group": "Im-3m", "property": "electron–phonon coupling and superconductivity", "method": {"name": "Harmonic phonons and their coupling to the electrons by linear response in r²SCAN, without spin–orbit coupling, and then the isotropic Eliashberg equations, with an assumed μ* of 0.13, the conventional value (arXiv:cond-mat/9604124), which we take at the phonons' root mean square energy", "program": "dft", "known_error": "In our tests on 39 superconductors it gave 0.3 to 5.5 times the measured transition temperature, and typically 1.3 times, on 20 its λ was typically 1.5 times the value inferred from experiment, and a few metals that hardly superconduct, or don't, got transitions of up to 12 K."}, "notes": ["The mesh of phonons stands for a supercell 15 Å wide. The electrons' smearing of 0.4 eV, with which the phonons were calculated, can hide a weak charge-density wave. For the sums over the Fermi surface, the phonons and their coupling were interpolated onto a much denser mesh.", "A transition temperature of zero means that none was found down to 0.1 K."], "caution": "Some of these results are doubtful; see the notes after them.", "values": {"electron_phonon_coupling_lambda": 0.34, "lambda_by_the_element_that_moves": {"Y": 0.09, "Rh": 0.13, "Sn": 0.12}, "three_lowest_branches_share_of_lambda_percent": 8, "most_strongly_coupled_share_of_the_zone_that_gives_half_of_lambda_percent": 46, "superconducting_temperature_K": 0.0, "superconducting_temperature_at_other_mu_star_K": {"0.10": 0.23, "0.16": 0}, "superconducting_temperature_anisotropic_K": 0.0, "sommerfeld_coefficient_with_phonon_enhancement_mJ_per_K2_per_mol_of_formula_units": 29, "states_of_both_spins_at_fermi_level_per_eV_per_atom": 0.53, "plasma_energy_eV": 2.9, "root_mean_square_fermi_speed_1e6_m_per_s": 0.34, "coupling_weighted_logarithmic_mean_phonon_energy_meV": 14, "coupling_weighted_root_mean_square_phonon_energy_meV": 16, "lambda_times_mean_square_phonon_energy_meV2": 86, "phonon_energy_below_which_half_of_lambda_lies_meV": 14, "highest_phonon_energy_meV": 29}, "structure": {"cell": {"a": 8.736}, "sites": [["Y", "8c", 0.25, 0.25, 0.25], ["Rh", "2a", 0, 0, 0], ["Rh", "12d", 0.25, 0, 0.5], ["Sn", "12e", 0.3176, 0, 0]], "relaxed_in": "r²SCAN", "starting_structure": "a guess, made by putting other elements into another crystal's structure, and relaxing or resizing it with learned potentials"}, "ground_state": {"method": "r²SCAN", "program": "dft", "energy_above_hull_meV_per_atom": 0, "magnetic_order": "none"}, "notes_on_the_results": {"notes": ["The density of states is averaged over much less than 0.1 eV, and a mean over that range differs from it.", "With an eighth of the points on the mesh for the Fermi surface, λ comes out within 1%. The density of states on the mesh for the Fermi surface is 8% above the converged one, so λ is probably about as much too high. The figure that is given for the states at the Fermi level is the converged one, and not the mesh's. There were 2 runs, in which the phonons' mesh, the k-points and the Fermi surface's mesh stood for supercells of the following widths. At 15, 30 and 91 Å, the Fermi surface wasn't well resolved, and λ was 0.35. The run at 15, 30 and 121 Å gave this result. The phonons' own mesh wasn't refined."]}, "run_times": {"this_property": ["r²SCAN single point, 2 runs (17 atoms): 6 s (3×3×3 k-mesh) and 16 s (7×7×7 k-mesh) on 4 vCPUs (Intel Xeon).", "r²SCAN relaxation (17 atoms, 5×5×5 k-mesh, 2 steps): 10 s on 16 vCPUs (Intel Xeon).", "r²SCAN DFPT electron–phonon coupling with its ground state, Boltzmann resistivity and Eliashberg equations, 2 runs (17 atoms, 4×4×4 k-mesh, 2×2×2 q-mesh): 25 min (12×12×12 fine k- and q-mesh) and 26 min (16×16×16 fine k- and q-mesh) on 60 vCPUs (Intel Xeon).", "Together these used 51 vCPU-hours."]}}